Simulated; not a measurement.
{"formula": "Ti5Cr7", "space_group": "P-3m1", "property": "electric field gradients and quadrupole couplings", "method": {"name": "r²SCAN", "program": "dft", "known_error": "In our tests on 74 crystals, none a known magnet or with a U, 83 quadrupole couplings lay typically 10% from the measured ones, but small ones can be far off, and in four salts with nearly degenerate d orbitals Fe's Mössbauer splittings were mostly 1.6 to 3 times too large."}, "notes": ["The gradients are for atoms at rest. Vzz is the tensor's principal value of largest size. A coupling is the size of eQVzz/h, for the isotope's tabulated quadrupole moment Q (Stone, IAEA, INDC(NDS)-0833, 2021). A site's number counts its element's sites in the structure's order.", "The remaining notes are on the crystal's structure and ground state.", "r²SCAN puts the magnetic metals Cr, Fe and Co too low in energy beside many of their compounds, so one that has been made can seem unstable, most of all where that element is among its competing phases.", "r²SCAN can give a metal moments that are too large, or that the real one lacks, and can choose the wrong order."], "caution": "Some of these results are doubtful; see the notes after them.", "structure": {"cell": {"a": 4.89, "c": 7.999}, "sites": [["Ti", "1a", 0, 0, 0], ["Ti", "2d", "1/3", "2/3", 0.065], ["Ti", "2d", "1/3", "2/3", 0.439], ["Cr", "1b", 0, 0, 0.5], ["Cr", "6i", 0.1718, 0.8282, 0.7411]], "relaxed_in": "r²SCAN", "starting_structure": "a guess, made by putting other elements into another crystal's structure, and relaxing or resizing it with learned potentials"}, "values": {"sites": {"Ti1": {"Vzz_1e21_V_per_m2": 0.74, "asymmetry": 0.34, "Vzz_axis": "towards a neighbouring Cr", "isotope": "49Ti", "quadrupole_coupling_size_MHz": 4.4, "highest_NQR_line_MHz": 0.933}, "Ti2": {"Vzz_1e21_V_per_m2": 1.14, "asymmetry": 0.04, "Vzz_axis": "along c (towards a neighbouring Ti)", "isotope": "49Ti", "quadrupole_coupling_size_MHz": 6.82, "highest_NQR_line_MHz": 1.46}, "Ti3": {"Vzz_1e21_V_per_m2": 0.61, "asymmetry": 0.01, "Vzz_axis": "along c (towards a neighbouring Ti)", "isotope": "49Ti", "quadrupole_coupling_size_MHz": 3.65, "highest_NQR_line_MHz": 0.781}, "Cr1": {"Vzz_1e21_V_per_m2": -0.61, "asymmetry": 0.06, "isotope": "53Cr", "quadrupole_coupling_size_MHz": 2.21, "highest_NQR_line_MHz": 1.11}, "Cr2": {"Vzz_1e21_V_per_m2": 1.3, "asymmetry": 0.76, "isotope": "53Cr", "quadrupole_coupling_size_MHz": 4.7, "highest_NQR_line_MHz": 2.57}}}, "ground_state": {"method": "r²SCAN", "program": "dft", "energy_above_hull_meV_per_atom": 146, "magnetic_order": "antiferromagnetic"}, "notes_on_the_results": {"notes": ["At Cr1 and Cr2, a coarser mesh of k-points may change the gradient by up to a quarter, or by 0.04 × 10²¹ V/m² where it is small.", "The gradients are those of the magnetic state, whose order, uneven filling of the orbitals or slight distortion can give a site a gradient or an asymmetry that the structure's symmetry forbids. Where it makes a site's atoms differ, the largest is given. Vzz runs from −1.13 to +1.30 at Cr2. An NQR line leaves out the hyperfine field of that order, which would split it.", "The remaining notes are on the crystal's structure and ground state.", "In its magnetic order, a distortion strains the crystal by up to 0.3%, which is averaged out in the structure that is given."]}, "run_times": {"this_property": ["r²SCAN single point with electric field gradients, 2 runs (12 atoms, spin-polarised): 1.7 min (576 k-points) and 3.2 min (1,183 k-points) on 16 vCPUs (AMD EPYC)."]}}